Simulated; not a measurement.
{"fragment": "TiF", "formula": "TiF", "face": "Al₃Ti(110)", "about": "Part of a network of reactions for the thermal atomic layer deposition of Al3Ti on itself. The slab was cut from the crystal at rev-vdW-DF2's lattice (a = 3.833, c = 8.610 Å), and is 8.1 Å thick, with its lowest 57% of atoms held and Al outermost. In rev-vdW-DF2 it had the lowest surface energy of 23 endings of 9 low-index faces that aren't polar, each in its smallest cell, at chemical potentials midway between those of the film's equilibria with its two neighbouring solids. In rev-vdW-DF2's tests of this slab with Cl, CO and an adatom, a finer k-mesh than the energies' moved an energy of adsorption by up to 0.03 eV (1.9%), a wider cell (where the site was the same) by 0.007 eV (0.5%), and more held layers by 0.07 eV (4.5%), where the percentages are of those energies' mean size.", "method": "Plane-wave PAW DFT. rev-vdW-DF2 made the structures and vibrations, from starts that learned potentials proposed, and r²SCAN+rVV10, optB88-vdW and RPBE are single points on those structures. optB88-vdW is close kin to rev-vdW-DF2, so their agreement shows little, and RPBE has no dispersion, so it binds large fragments too weakly. A star marks what is adsorbed. Each fragment is alone in its cell on a clean face, where a film that grows is crowded and rough. Energies are electronic, with no zero-point energy unless they say so. The slab is Al66Ti18, with its lowest 48 atoms held, in a cell of 1.40 nm² by 25 Å, with a dipole correction. Its k-mesh is 2×2 shifted for structures and 3×3 shifted for energies, which are extrapolated from a Gaussian smearing of 0.2 eV. Each energy had a search for lower electronic states. rev-vdW-DF2's also tested for a magnet, and the other methods have spin only where it found one. Free molecules and solids were relaxed in rev-vdW-DF2 too, in cells and meshes of their own, and each method has one cutoff for them and the slab. Atoms count as bonded within 1.22 times the sum of their covalent radii plus 0.1 Å, and hollows of different stacking aren't told apart. Wavenumbers are with the slab held still, so by the reduced mass the stretch of a bond to one of its atoms is too low, by up to about half where that atom is much the lighter.", "search": "The learned potential PET-MAD relaxed 40 starts, which were made by docking it at random sites. It then tried 16 changes to the lowest. Another learned potential relaxed 48 more starts. DFT relaxed 3 of the proposed structures.", "known_errors": ["Against 9 binding energies of H, O and small molecules on Ru, Rh and Ir, derived from measurements, the mean absolute error was 0.33 eV (29% of the mean size) in rev-vdW-DF2, 0.49 (43%) in r²SCAN+rVV10, 0.33 (29%) in optB88-vdW and 0.29 (25%) in RPBE. In rev-vdW-DF2, all of them were too strong. RPBE's error is mostly that of NH₃ and two alkanes, which it binds too weakly or not at all. In rev-vdW-DF2, 7 differences between them of over 0.2 eV (0.61 on average) were 25% off, and 100% had the right sign. So rev-vdW-DF2 missed our pass mark (0.2 eV and 25%, with differences under 50% off and 85% right in sign). Trends between faces are barely tested. No measured case had a halogen, a precursor or a large ligand, or was on Mo or a compound.", "In all 26 whole reactions that were checked against tabulated enthalpies (of metal halides, carbonyls and RuO₄), all four methods put the way from the gaseous precursor to the film too far uphill, by a mean 1.6 to 1.9 eV a molecule (47% to 57% of the mean size). Their spread doesn't show this error, and how it's shared among the steps is unknown.", "A random 75 early fragments were searched again, about three times as hard and from another seed. In rev-vdW-DF2 that found a state over 0.1 eV lower (3% of a mean formation energy) in 6 of them, by at most 0.8 eV. The larger ones among them had had about 50 to 65 starts on PET-MAD, where later ones have 112."], "formation_energy_eV": {"reaction": "Ti(solid) + HF(g) → TiF* + 0.5 H2(g)", "rev-vdW-DF2": -1.55, "r²SCAN+rVV10": -1.92, "optB88-vdW": -1.63, "RPBE": -1.61, "range": "0.37 eV, 22% of their mean size (0.37 eV without RPBE)", "signs": "agree"}, "in_rev-vdW-DF2": {"bonded": "Ti to 5 Al", "bonds_to_the_slab_Å": {"Ti1–Al(s)": [2.67, 2.81, 2.81, 2.81, 2.81]}, "own_bonds_Å": {"Ti1–F2": 1.79}, "bader_charge_e": 0.5, "bader_charges_e": {"Ti1": 1.17, "F2": -0.67}, "work_function_eV": {"clean": 4.3, "with_it": 4.7}, "moment_of_the_cell_μB": 0.71, "largest_move_of_a_slab_atom_Å": 0.27, "wavenumbers_cm-1": "52 73 129 168 190 677", "poses_and_their_eV_above_it_on_the_structures_mesh": [["Ti to 5 Al", 0.0], ["Ti to 4 Al and 1 Ti; F to 1 Al", 0.17], ["Ti to 4 Al and 1 Ti", 0.21]], "structure_Å": "Ti1 0.00 0.00 1.30; F2 0.00 0.00 3.09; Al(s) 0.00 0.00 -1.37; Al(s) -1.33 2.13 0.05; Al(s) 1.33 -2.13 0.05; Al(s) 1.33 2.13 0.05; Al(s) -1.33 -2.13 0.05"}, "run_times": ["a search for a fragment's poses with the learned potential PET-MAD (86 atoms): 109 s on 16 vCPUs (AMD EPYC).", "relaxations with a learned potential, and not DFT (86 atoms): 8 s on one shared H100.", "rev-vdW-DF2 relaxation of a slab, 4 runs (84 to 86 atoms): 22 to 177 s each on 16 vCPUs (AMD EPYC).", "rev-vdW-DF2 single point on a slab, with a search for lower electronic states, 3 runs (84 to 86 atoms): 16 to 228 s each on 16 vCPUs (AMD EPYC).", "r²SCAN+rVV10 single point on a slab, with a search for lower electronic states, 2 runs (84 to 86 atoms): 87 to 583 s each on 16 vCPUs (AMD EPYC).", "optB88-vdW single point on a slab, with a search for lower electronic states, 2 runs (84 to 86 atoms): 23 to 265 s each on 16 vCPUs (AMD EPYC, Intel Xeon).", "RPBE single point on a slab, with a search for lower electronic states, 2 runs (84 to 86 atoms): 21 to 112 s each on 16 vCPUs (AMD EPYC).", "rev-vdW-DF2 force constants of an adsorbate by finite differences in the DFT code (86 atoms): 456 s on 16 vCPUs (Intel Xeon)."]}